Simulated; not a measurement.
{"defect": "a dangling bond on C, backed by three Si", "passivant": "F", "place": "0.9 Å into the 4H-SiC from interface 2, 4H-SiC(11-20) under SiO₂", "stack": "SiO₂ on 4H-SiC(11-20)", "series": ["one dangling bond's passivants (at H163, a dangling bond on C, backed by three Si) in a stack of SiO₂ on 4H-SiC(11-20), by the passivant", "F on the dangling bonds in a stack of SiO₂ on 4H-SiC(11-20)"], "model": "The clean cell has 247 atoms and is 10.7 × 10.1 Å in the plane. It repeats 15 Å of 4H-SiC and 11 Å of amorphous SiO₂, with no vacuum. In the plane the 4H-SiC has r²SCAN's lattice constant (a = 3.078 Å). The film is one small, fully bonded network of about 2.2 g/cm³, which stands in for the glass. Interface 1 has seven Si–O, four C–Si and three C–O bonds to the film. Interface 2 has seven Si–O, five C–Si and two C–O bonds to the film. The cell is one of 48 networks that were annealed by switching bonds under a model of springs, with four H atoms on chosen sorts of site. The learned potential PET-MAD relaxed the lowest, and r²SCAN chose among eight for a low energy, a clean gap, a small field in the channel and a usual density. The cell was aged until 47 anneals and pushes with PET-MAD proposed nothing that r²SCAN put 0.01 eV lower. r²SCAN then relaxed its atoms and its period. A real interface has many local structures, and this is only one.", "method": "Plane-wave PAW DFT in our DFT code, with waves that fade out about a cutoff of 510 eV and end at 561, the one k-point (¼, ¼, ¼) and 0.01 eV of Gaussian smearing. The meta-GGA r²SCAN and the screened hybrid HSE06 each relaxed all the atoms, at a fixed lattice. The learned potential PET-MAD, which knows no charge, relaxed 12 starts of the bare defect and 40 with the passivant, and proposed their forms. Rough neutral single points, and then the relaxed states' orbitals, suggested which charges could be stable with the Fermi level between about -1.6 and 4.7 eV on HSE06's scale below. No charge past ±4 was tried, nor past ±2 in a cell that differs from the clean one only by an O atom or an added H. r²SCAN relaxed the likeliest forms, and any that were built by rule, with the charge +1, 0 or −1 when bare and 0, −1 or −2 with the passivant. In each charge that the passivated one held, it also relaxed any new form among the lowest two that another learned potential found from those forms and 32 or more distortions. For the passivated defect that search had two rounds, whose starts and forms are counted together, repeats included. The second had more and other distortions, and handed up to twice as many forms to r²SCAN. HSE06 relaxed the lowest of them, and further starts. Each charge's lowest state was then solved again with a free spin and a search for lower electronic states. A charge counts only if it stays at the defect, and its periodic images are removed by this study's own solution of Komsa and Pasquarello's model for layered dielectrics. The single points are only of the charges that HSE06 holds. So small a cell can't show a shallow level. A layer's band edges are calculated apart, in the same functional on a k-mesh, and lined up by the potential at its inner atoms. They are the bulk material's, and lack a thin layer's confinement, though a monolayer's are those of the lone sheet. A crystal's have r²SCAN's shift from spin–orbit coupling, which nothing else has, and a glass's lie in the tails of its bands. No energy has vibrations or temperature.", "known_errors": "Against 10 measured activation energies of H₂'s reaction with dangling bonds and of the H's loss, with zero-point terms, HSE06 was 0.35 eV off on average (16% of their size). That missed our marks, but beat predicting no change between like cases. The others' mean misses were: HISS 0.36 eV (17%), r²SCAN 0.39 eV (18%). At the Si and Ge of a channel, its barriers counted from H₂ in the gas were on average 0.33 eV too low (21%), and its energies to free an H atom 0.48 eV too high (18%). Some of the measured barriers count from H₂ dissolved in the oxide, which could move that first error by 0.1 eV (6%) either way. Those are all in Si, SiGe, SiC or SiO₂, and no other material's, passivant's or step's energy was checked. r²SCAN's anharmonic X–H stretches were on average 2.6% from 12 measured ones, some of them on free surfaces. That failed our check, as it did no better between like cases than predicting no change. Against 10 measured levels of dangling bonds at Si and SiC under SiO₂, HSE06 was 0.58 eV off on average (28% of the gap). That failed our check, as it did no better between like cases than predicting no change. On Si its +1/0 levels were on average 0.31 eV too low (28%), and its 0/−1 levels 0.13 eV too high (12%). On SiC those of a C adatom over a second-layer C, which may not be the measured centre, were 2.01 eV too high (62%). On the hollow site, which was tried afterwards, its +1/0 level was 0.43 eV too low (13%), and its 0/−1 level 0.92 eV too high (28%). Against 46 measured levels of main-group defects in bulk crystals, placed in the middle of such stacks' channels, HSE06 gave a value for 43, and was 0.13 eV off on average (7% of the gap). That missed our marks, but beat predicting no change between like cases. Against 24 measured levels of transition metals placed likewise, HSE06 was 0.18 eV off on average (13% of the gap). That passed our check. Against 9 measured levels in insulators, which are less surely assigned, HSE06 gave a value for 7, and was 0.54 eV off on average (8% of the insulator's calculated gap), mostly too low. That missed our marks, but beat predicting no change between like cases. Against 36 measured valence offsets at insulators, HSE06 was 0.73 eV off on average (36% of their size), mostly too low. That missed our marks, but beat predicting no change between like cases. HSE06's isotropic hyperfine couplings were a median of 22% from 9 measured ones. That missed our marks, but beat predicting no change between like cases. A 4×4 k-mesh moved r²SCAN's formation energies of seven defects by up to 0.03 eV (about 1%) in a stack on Si that is 12 Å wide, and a Si vacancy's by 0.18 eV (about 5%) in one of 11 Å. The search for forms had one round unless the method says two, and it can miss a lower one, above all in a glass. After one round, a harder search put some charge over 0.1 eV lower in r²SCAN in 18 of 70 random defects, by 0.55 eV on average (19% of those formation energies) and up to 1.3. After two, a third round did so in 8 of 50 others, by 0.47 eV on average (23% of those formation energies) and up to 1.0. A state with fewer than two unpaired electrons had our DFT code's light search for lower electronic states, and its standard one lowered none of 180 such states. In 139 defects, VASP's r²SCAN levels on the same structures differed by 0.02 eV on average (0.8% of the first layer's HSE06 gap). In 73 cases drawn at random, a wider search from another seed found a passivated form over 0.1 eV lower in r²SCAN for 21, by up to 3.44 eV (74% of its binding energy). In 69 cases, VASP's r²SCAN binding energy on the same structures differed by 0.03 eV on average (0.5%).", "notes": ["The stack was built round an H atom at this site, so a larger passivant may have less room than one that was there as the insulator grew.", "In each charge the search preferred forms in which the passivant stays as a cap on that atom. One with other bonds can be lower.", "In HSE06's charge −1 the passivant has left the defect's own atoms, and bonds to Si11.", "In HSE06's charge −2 the passivant has left the defect's own atoms, and bonds to Si11.", "The lone interstitial: In HSE06's charge +1 it brings the new bonds C90–F248 and Si103–F248. In HSE06's charge −1 it brings the new bonds Si71–F248, Si83–F248 and Si103–F248.", "Where a charge has rebonded, that goes into its binding and reaction energies too.", "Bare: In r²SCAN the search found a lower electronic state for charge +1, whose energy is given without a relaxation of its own.", "Bare: At a level outside the gap of 4H-SiC, one of the two charges would in time give its carrier to those bands. It stays at the defect here, since this thin cell's gap is wider or its own atoms hold it.", "With the passivant: In HSE06's charge −1 and −2 every held start rebonded, so that the defect left the site at which it was made, or spread into the glass. A level to a charge that stayed includes that rearrangement, which needn't be undone when the carrier returns.", "With the passivant: In HSE06's charge −2 the defect's rebonding has left C30 short of a bond, about 3 Å away and 2.4 Å into the 4H-SiC from interface 2, 4H-SiC(11-20) under SiO₂. A carrier on such an atom counts as staying at the defect, but the place given and the model of the images don't follow it there. ", "With the passivant: In charge −1 it lies 0.3 Å into the amorphous SiO₂ from interface 2, 4H-SiC(11-20) under SiO₂.", "With the passivant: In charge −2 it lies 0.4 Å into the amorphous SiO₂ from interface 2, 4H-SiC(11-20) under SiO₂."], "conventions": "Edges, levels and orbitals count from each functional's own valence edge of 4H-SiC, where that layer comes nearest to the bare defect, though a lone interstitial inside that layer counts from the edge at its own place. A built-in field makes that edge vary with depth, which moves any energy that changes the charge. A binding energy is what it takes to remove the passivant, and a reaction energy is negative where passivation gives energy off. An energy at an edge or at mid-gap has the Fermi level there in 4H-SiC, and each defect in its lowest held charge. Atoms keep their numbers in the clean stack, added ones follow those, and z runs across the layers. Each near atom is at its periodic image nearest the defect, so a bond may cross the cell's edge. An IAO charge is an atom's charge in our DFT code's intrinsic atomic orbitals.", "band_edges_eV": {"HSE06": {"4H-SiC": {"valence": 0.0, "conduction": 3.13}, "amorphous SiO₂": {"valence": -2.11, "conduction": 5.36}}, "HISS": {"4H-SiC": {"valence": 0.0, "conduction": 3.67}, "amorphous SiO₂": {"valence": -2.43, "conduction": 6.11}}, "TASK": {"4H-SiC": {"valence": 0.0, "conduction": 2.96}, "amorphous SiO₂": {"valence": -1.93, "conduction": 6.57}}, "r²SCAN": {"4H-SiC": {"valence": 0.0, "conduction": 2.6}, "amorphous SiO₂": {"valence": -1.69, "conduction": 4.67}}, "G₀W₀ from HSE06, in the bulk crystal, on HSE06's scale, with no like correction to the defect's levels": {"known_error": "G₀W₀'s edges aren't shown to be better than the hybrids'. It has no vertex terms or vibrations, its gap of Si is 1.41 eV, or 26% over the 1.12 measured at room temperature, and a start from r²SCAN made seven crystals' gaps 6 to 15% narrower.", "4H-SiC": {"valence": -0.68, "conduction": 3.01}}}, "binding_energy_eV": {"against a free F atom": {"with both in charge 0": {"HSE06": 3.04, "HISS": 3.01, "r²SCAN": 3.12}, "with both in charge −1": {"HSE06": 3.12, "HISS": 3.23, "r²SCAN": 3.55}, "at the valence edge": {"HSE06": 3.04, "HISS": 3.01, "r²SCAN": 3.12}, "at mid-gap": {"HSE06": 3.04, "HISS": 3.01, "r²SCAN": 3.28}, "at the conduction edge": {"HSE06": 3.48, "HISS": 3.74, "r²SCAN": 3.74}}, "against interstitial F, as found at one place 5.7 Å into the 4H-SiC": {"at the valence edge, where HSE06 gives that the charge +1": {"HSE06": 3.12, "r²SCAN": 3.38}, "at mid-gap, where HSE06 gives that the charge −1": {"HSE06": 3.44, "r²SCAN": 3.32}, "at the conduction edge, where HSE06 gives that the charge −1": {"HSE06": 2.31, "r²SCAN": 2.47}}}, "reaction_energy_at_mid-gap_eV": {"exchanging atoms with F₂ molecules": {"HSE06": -2.26, "HISS": -2.36, "r²SCAN": -2.43}, "from HF, giving off 1/2 H₂": {"HSE06": 0.64, "HISS": 0.68, "r²SCAN": 0.39}}, "effect on the gap of 4H-SiC": {"bare, it has a deep level in the gap; with the passivant, it has a deep level in the gap, with a charge that has rebonded": ["HSE06", "HISS", "TASK", "r²SCAN"]}, "lowest_held_charges_as_the_Fermi_level_rises_through_that_gap": {"bare": {"HSE06": ["0", "−1"], "HISS": ["0", "−1"], "TASK": ["0", "−1"], "r²SCAN": ["0", "−1"]}, "passivated": {"HSE06": ["0", "−1", "−2"], "HISS": ["0", "−1", "−2"], "TASK": ["0", "−1", "−2"], "r²SCAN": ["0", "−1", "−2"]}}, "charge_transition_levels_eV": {"bare": {"+1/0": {"HSE06": -0.11, "HISS": -0.04, "TASK": -0.24, "r²SCAN": -0.11}, "0/−1": {"HSE06": 1.94, "HISS": 2.4, "TASK": 1.56, "r²SCAN": 1.57}}, "passivated": {"0/−1": {"HSE06": 1.86, "HISS": 2.17, "TASK": 0.86, "r²SCAN": 1.14}, "−1/−2": {"HSE06": 2.78, "HISS": 3.17, "TASK": 2.42, "r²SCAN": 2.42}}}, "agreement_of_the_functionals": {"spread_of_the_binding_energy_at_mid-gap": "0.27 eV, or 9% of HSE06's binding energy", "all_give_the_reaction_with_the_elements_one_sign": true}, "bare_at_mid-gap_in_HSE06": [{"charge": "0", "net_spin_moment_mu_B": 1, "atoms": [{"atom": "C2", "bonds_angstrom": {"Si11": 1.849, "Si1": 1.872, "Si17": 1.878}, "bond_angles_degrees": [111.2, 111.8, 122.9], "iao_charge": -0.84, "iao_charge_in_the_clean_stack": -1.02}], "largest_move_of_a_host_atom_angstrom": {"within 5 Å": 0.14, "beyond": 0.04}, "hirshfeld_spins": {"C2": 0.61}, "hyperfine_couplings_MHz": [{"atom": "C2", "isotope": "C-13", "isotropic": 104.9, "principal_values": [37.3, 37.7, 239.8]}, {"atom": "Si11", "isotope": "Si-29", "isotropic": 38.7, "principal_values": [35.9, 38.8, 41.3]}, {"atom": "Si1", "isotope": "Si-29", "isotropic": 33.4, "principal_values": [31.6, 33.4, 35.1]}, {"atom": "Si17", "isotope": "Si-29", "isotropic": 33.4, "principal_values": [32.4, 32.9, 34.8]}], "localised_orbitals": [{"eV": 2.44, "spin": "down", "filling": 0.0, "share_on_the_near_atoms": 0.88, "largest_shares": {"C2": 0.56}}], "included_correction_for_periodic_images_eV": 0.0}], "passivated_in_HSE06": [{"charge": "0", "net_spin_moment_mu_B": 0, "atoms": [{"atom": "F248", "bonds_angstrom": {"C2": 1.407}, "iao_charge": -0.3}, {"atom": "C2", "bonds_angstrom": {"F248": 1.407, "Si11": 1.875, "Si1": 1.92, "Si17": 1.943}, "bond_angles_degrees": [98.3, 107.8, 108.0, 110.5, 110.5, 121.3], "iao_charge": -0.53, "iao_charge_in_the_clean_stack": -1.02}], "new_bonds_angstrom": {"C2–F248": 1.41}, "largest_move_of_a_host_atom_angstrom": {"within 5 Å": 0.24, "beyond": 0.09}, "included_correction_for_periodic_images_eV": 0.0, "near_atoms_angstrom": {"F248": [0.24, 0.27, -0.6], "C2": [-0.24, -0.27, 0.6], "Si11": [-1.91, 0.58, 0.64], "Si1": [-0.1, -2.19, 0.58], "Si17": [0.8, 0.38, 2.11], "O192": [0.74, -1.55, -2.07], "O202": [0.93, 2.52, -0.63], "O222": [2.8, -0.33, -0.8], "O239": [-2.86, 0.27, -0.61], "Si5": [0.07, 2.92, 0.7], "Si165": [2.12, -1.76, -1.21], "C12": [-1.72, 2.44, 0.56], "O247": [-0.81, -2.95, -0.69], "C8": [1.71, -2.7, 0.4], "Si186": [-0.7, -2.3, -2.18], "C22": [2.57, -0.23, 2.04], "C30": [-2.77, -0.16, 2.11], "C20": [-1.0, -2.72, 2.08], "C34": [-0.1, -0.22, 3.63]}}, {"charge": "−1", "net_spin_moment_mu_B": 1, "atoms": [{"atom": "F248", "bonds_angstrom": {"Si11": 1.6}, "iao_charge": -0.55}, {"atom": "C2", "bonds_angstrom": {"Si11": 1.814, "Si17": 1.84, "Si1": 1.844}, "bond_angles_degrees": [110.8, 122.0, 126.5], "iao_charge": -1.02, "iao_charge_in_the_clean_stack": -1.02}, {"atom": "C30", "bonds_angstrom": {"Si43": 1.8, "Si29": 1.815, "Si23": 1.83}, "bond_angles_degrees": [111.8, 112.4, 116.3], "iao_charge": -1.04, "iao_charge_in_the_clean_stack": -1.08}, {"atom": "Si11", "bonds_angstrom": {"F248": 1.6, "O239": 1.611, "C2": 1.814, "C12": 1.861}, "bond_angles_degrees": [100.4, 105.7, 106.4, 106.5, 116.9, 119.0], "iao_charge": 1.52, "iao_charge_in_the_clean_stack": 1.31}], "new_bonds_angstrom": {"Si11–F248": 1.6}, "broken_bonds_angstrom": {"Si11–C30": 2.91}, "largest_move_of_a_host_atom_angstrom": {"within 5 Å": 0.91, "beyond": 0.13}, "hirshfeld_spins": {"C2": 0.39, "C30": 0.27}, "hyperfine_couplings_MHz": [{"atom": "C30", "isotope": "C-13", "isotropic": 124.4, "principal_values": [93.5, 93.6, 186.1]}, {"atom": "C2", "isotope": "C-13", "isotropic": 51.0, "principal_values": [4.6, 4.8, 143.7]}, {"atom": "F248", "isotope": "F-19", "isotropic": 12.1, "principal_values": [2.6, 3.4, 30.1]}, {"atom": "Si1", "isotope": "Si-29", "isotropic": 24.6, "principal_values": [23.9, 24.5, 25.6]}], "localised_orbitals": [{"eV": 0.15, "spin": "up", "filling": 1.0, "share_on_the_near_atoms": 0.58, "largest_shares": {"C2": 0.24, "C30": 0.14}}, {"eV": 1.16, "spin": "down", "filling": 1.0, "share_on_the_near_atoms": 0.72, "largest_shares": {"C30": 0.3, "C2": 0.23}}, {"eV": 1.31, "spin": "up", "filling": 1.0, "share_on_the_near_atoms": 0.73, "largest_shares": {"C30": 0.35, "C2": 0.26}}, {"eV": 3.19, "spin": "down", "filling": 0.0, "share_on_the_near_atoms": 0.77, "largest_shares": {"C2": 0.36, "C30": 0.24}}], "included_correction_for_periodic_images_eV": 0.08}, {"charge": "−2", "net_spin_moment_mu_B": 0, "atoms": [{"atom": "F248", "bonds_angstrom": {"Si11": 1.613}, "iao_charge": -0.56}, {"atom": "C2", "bonds_angstrom": {"Si11": 1.788, "Si17": 1.79, "Si1": 1.792}, "bond_angles_degrees": [110.1, 120.8, 124.3], "iao_charge": -1.25, "iao_charge_in_the_clean_stack": -1.02}, {"atom": "Si11", "bonds_angstrom": {"F248": 1.613, "O239": 1.625, "C2": 1.788, "C12": 1.887}, "bond_angles_degrees": [97.9, 103.7, 104.8, 106.5, 118.2, 122.6], "iao_charge": 1.51, "iao_charge_in_the_clean_stack": 1.31}, {"atom": "C30", "bonds_angstrom": {"Si43": 1.77, "Si23": 1.779, "Si29": 1.794}, "bond_angles_degrees": [112.8, 113.5, 115.3], "iao_charge": -1.21, "iao_charge_in_the_clean_stack": -1.08}], "new_bonds_angstrom": {"Si11–F248": 1.61}, "broken_bonds_angstrom": {"Si11–C30": 2.96}, "largest_move_of_a_host_atom_angstrom": {"within 5 Å": 0.94, "beyond": 0.16}, "localised_orbitals": [{"eV": 1.45, "spin": "both", "filling": 1.0, "share_on_the_near_atoms": 0.5, "largest_shares": {"C2": 0.27, "C30": 0.24, "O239": 0.04}}, {"eV": 2.57, "spin": "both", "filling": 1.0, "share_on_the_near_atoms": 0.47, "largest_shares": {"C2": 0.32, "C30": 0.29}}], "included_correction_for_periodic_images_eV": 0.32}], "run_times": ["r²SCAN relaxation in our DFT code, 26 runs (246 to 248 atoms): 26 to 363 s each on 16 vCPUs (AMD EPYC, AMD EPYC 9755, AMD EPYC 9R45, Intel Xeon, Intel Xeon 6975P-C).", "search of the defect's forms with the learned potential PET-MAD, 5 runs (246 to 248 atoms): 212 to 456 s each on 16 vCPUs (AMD EPYC, Intel Xeon).", "r²SCAN single point with a search for lower states in our DFT code, 8 runs (246 to 248 atoms): 75 to 195 s each on 16 vCPUs (AMD EPYC, Intel Xeon).", "r²SCAN rough single points on the proposed forms in our DFT code, 11 runs (246 to 248 atoms): 23 to 166 s each on 16 vCPUs (AMD EPYC, Intel Xeon).", "HSE06 relaxation in our DFT code, 4 runs (247 to 248 atoms): 183 to 558 s each on 16 vCPUs (AMD EPYC, Intel Xeon).", "HSE06 single point with a search for lower states in our DFT code, 4 runs (246 to 247 atoms): 26 to 36 s each on one H200.", "HSE06 relaxation in our DFT code, 3 runs (246 atoms): 16 to 20 s each on one H200.", "HISS single point with a search for lower states in our DFT code, 4 runs (246 to 247 atoms): 44 to 57 s each on one H200.", "TASK single point with a search for lower states in our DFT code, 4 runs (246 to 247 atoms): 69 to 227 s each on 16 vCPUs (AMD EPYC).", "r²SCAN relaxation in our DFT code, 6 runs (247 atoms): 11 to 18 s each on one H100.", "relaxations with a learned potential, and not DFT, 12 runs (247 to 248 atoms): 3 to 13 s each on one shared H100.", "r²SCAN single point with a search for lower states in our DFT code, 3 runs (247 atoms): 10 to 12 s each on one H100.", "HSE06 relaxation in our DFT code, 4 runs (247 to 248 atoms): 13 to 42 s each on one H100.", "HSE06 single point with a search for lower states in our DFT code, 3 runs (247 atoms): 26 to 33 s each on one H100.", "HISS single point with a search for lower states in our DFT code, 3 runs (247 atoms): 42 to 62 s each on one H100.", "TASK single point with a search for lower states in our DFT code, 3 runs (247 atoms): 10 to 12 s each on one H100.", "HSE06 single point with a search for lower states in our DFT code, 3 runs (248 atoms): 571 to 1,649 s each on 16 vCPUs (AMD EPYC, AMD EPYC 9755, Intel Xeon)."]}